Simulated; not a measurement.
{"material": "amorphous Si₈₉Al₁₁ oxynitride with 85% N", "nominal_atomic_percent": {"Al": 4.65, "N": 49.06, "O": 8.66, "Si": 37.63}, "how_its_cells_were_made": "The learned potential PET-MAD-S 1.6 cooled 6 melts of about 103 atoms (starting temperature 3700 to 4200 K) at 81 to 92 K/ps, with its pressure corrected to DFT's, to 45% of their starting temperature, and then to 300 K in a few ps. VASP, in r²SCAN+rVV10 without spin, then relaxed each glass's atoms and volume at 0 K. Springs kept the hot anions from pairing. So fast a quench leaves more disorder than a real glass has, and the composition may really crystallise or unmix.", "cell": "Number 6 of 6. One cell's values scatter about the glass's.", "atoms_in_the_cell": {"Al": 5, "N": 51, "O": 9, "Si": 39}, "structure": {"method": "A learned potential's quench, last relaxed in r²SCAN+rVV10 by our DFT code.", "cubic_cell_side_angstrom": 10.438, "positions_angstrom": {"Al": [[5.22, 0.87, 4.1], [9.85, 9.76, 5.5], [3.16, 6.04, 5.43], [10.42, 6.17, 1.4], [9.15, 4.62, 4.58]], "N": [[2.06, 2.59, 10.16], [3.19, 7.57, 6.41], [4.29, 2.55, 4.04], [5.03, 5.51, 5.16], [4.03, 1.26, 7.4], [5.81, 5.73, 0.1], [9.98, 8.92, 8.53], [10.29, 3.7, 5.89], [1.41, 1.8, 6.07], [7.74, 5.65, 5.37], [9.52, 6.3, 7.48], [6.6, 10.43, 5.05], [6.07, 7.82, 3.78], [10.07, 7.49, 2.65], [8.6, 8.41, 5.4], [10.24, 6.08, 4.9], [4.45, 6.45, 2.44], [7.8, 3.04, 0.81], [5.6, 8.48, 0.77], [10.41, 4.37, 0.81], [3.36, 8.8, 2.44], [2.28, 7.04, 4.07], [8.08, 9.71, 2.81], [8.11, 2.29, 5.81], [7.51, 7.6, 9.15], [6.22, 4.73, 2.73], [2.16, 5.04, 9.68], [2.86, 4.26, 5.63], [5.33, 10.27, 2.48], [8.97, 1.01, 9.59], [3.82, 3.85, 1.44], [1.81, 6.65, 1.29], [0.82, 8.71, 5.16], [2.96, 1.19, 1.98], [6.62, 0.68, 0.52], [1.48, 2.8, 3.54], [9.76, 0.48, 6.94], [6.34, 7.76, 6.47], [2.33, 9.99, 7.68], [2.19, 7.92, 9.1], [9.65, 1.03, 4.43], [4.85, 8.93, 8.34], [3.92, 0.34, 10.09], [6.62, 2.12, 8.52], [8.86, 3.81, 3.0], [5.59, 3.21, 6.49], [6.96, 1.81, 3.2], [1.17, 0.01, 10.21], [4.51, 3.74, 9.08], [3.2, 10.21, 4.84], [10.12, 1.63, 1.59]], "O": [[9.51, 9.32, 0.74], [6.31, 5.43, 7.77], [8.28, 3.93, 7.73], [4.14, 6.33, 8.5], [7.95, 7.24, 1.3], [7.41, 9.89, 7.92], [0.17, 3.79, 8.52], [10.35, 6.74, 10.02], [1.07, 10.34, 3.03]], "Si": [[6.52, 8.54, 7.98], [4.49, 3.74, 5.29], [9.0, 6.8, 5.83], [1.73, 6.62, 10.06], [1.52, 3.28, 5.26], [0.37, 1.39, 3.15], [8.87, 8.5, 2.0], [5.72, 6.13, 3.67], [0.91, 3.88, 9.93], [10.03, 0.38, 0.38], [7.47, 1.82, 10.01], [1.21, 9.34, 8.85], [5.03, 5.09, 1.53], [3.9, 10.35, 8.44], [5.03, 2.52, 7.97], [6.36, 6.05, 6.27], [2.69, 10.25, 3.05], [7.22, 2.9, 7.07], [6.93, 8.72, 5.07], [7.02, 0.36, 2.18], [3.57, 7.75, 8.03], [9.92, 1.89, 6.02], [3.25, 3.81, 10.22], [6.72, 7.28, 0.22], [5.22, 10.18, 0.63], [9.42, 3.23, 1.48], [2.45, 1.03, 0.31], [5.26, 5.29, 8.98], [7.83, 1.16, 4.59], [3.12, 2.72, 2.74], [2.48, 8.55, 5.25], [2.85, 7.17, 2.45], [8.96, 10.33, 8.25], [9.73, 4.55, 7.41], [5.11, 8.5, 2.47], [9.29, 7.37, 8.82], [2.63, 0.73, 6.41], [0.49, 7.37, 4.12], [7.28, 3.39, 2.47]]}}, "density": {"method": "The volume that VASP's r²SCAN+rVV10 gave after the learned potential's quench.", "known_error": "It was 4% from the measured density (root mean square) in 45 oxide glasses and dense films.", "g_per_cm3": 3.05}, "thermal_conductivity": {"method": "Calculated by the harmonic theory of Allen and Feldman, in r²SCAN+rVV10 without spin, by our plane-wave PAW DFT code. That relaxed the cell's atoms again at its volume, to 0.003 eV/Å, and found its force constants by perturbation theory, at 500 eV and Γ. They were interpolated to 4×4×4 wavevectors, with the long-ranged forces of the Born charges. A mode's diffusivity sums its couplings to the others by the heat flux, and we gave that sum's delta function a Gaussian's standard deviation of 1.7 meV, which is four spacings of the lower half of the modes. The modes have Bose–Einstein statistics, and the structure is frozen at every temperature. Anharmonicity, the long free paths of sound waves, any electrons' heat and a film's interfaces are left out.", "known_error": "It usually reads low, and it failed its check on films. For about 55 bulk oxide glasses at room temperature, it gave a median 0.8 of the measured value, and 0.65 to 1.1 for eight in ten. About a quarter of those were measured as diffusivities, which we multiplied by our own heat capacities. For 19 oxide and nitride films the median was 0.8 too, but that range was 0.5 to 1.6, and it predicted the changes between one laboratory's films no better than assuming none. In–Zn and In–Ga–Zn oxides read 0.45 to 0.75, and no oxide of Hf or Zr could be checked. Other temperatures are nearly unchecked, and the cold values can be much lower still, as Si₃N₄'s was at 100 K.", "cautions": ["Some of these results are doubtful; see the notes after them."], "at_300_k_w_per_m_k": 1.49, "along_x_y_and_z_at_300_k_w_per_m_k": [1.55, 1.5, 1.43], "by_temperature_w_per_m_k": {"100 K": 0.525, "150 K": 0.869, "200 K": 1.14, "250 K": 1.34, "300 K": 1.49, "400 K": 1.7, "500 K": 1.82, "600 K": 1.9}, "notes_on_the_results": {"cautions": ["In this cell, halving or doubling the Gaussian changes the value at 100 K by 17%."]}}, "dielectric_response": {"method": "Perturbation theory in r²SCAN+rVV10 by our DFT code, on a shifted 2×2×2 mesh, with the ions' part from the harmonic modes at Γ. One soft mode can dominate that part in a cell.", "known_error": "These weren't themselves checked against measurements. In 356 oxide cells both constants were a median 2% above those of a method in VASP, whose static constant erred by about 25% against measured oxides. That one was 1.6 to 1.8 times too high for five of nine films with much La or Zr, and only 0.4 to 0.6 of the four highest measured constants, those of Nb₂O₅, SrTa₂O₆, LaLuO₃ and a bismuth borate.", "electronic_dielectric_constant": 3.93, "static_dielectric_constant": 9.55, "mean_born_charges_e": {"Al": 2.83, "N": -2.45, "O": -2.05, "Si": 3.31}}, "run_times": ["r²SCAN+rVV10 relaxation, perturbation theory with a field and Allen–Feldman sums in our DFT code (104 atoms): 341 s on 16 vCPUs (AMD EPYC)."]}